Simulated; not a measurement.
{"formula": "La2Mn3Cu9As7", "space_group": "P-6", "property": "electric field gradients and quadrupole couplings", "method": {"name": "r²SCAN", "program": "dft", "known_error": "In our tests on 74 crystals, none a known magnet or with a U, 83 quadrupole couplings lay typically 10% from the measured ones, but small ones can be far off, and in four salts with nearly degenerate d orbitals Fe's Mössbauer splittings were mostly 1.6 to 3 times too large."}, "notes": ["The gradients are for atoms at rest. Vzz is the tensor's principal value of largest size. A coupling is the size of eQVzz/h, for the isotope's tabulated quadrupole moment Q (Stone, IAEA, INDC(NDS)-0833, 2021). A site's number counts its element's sites in the structure's order.", "The remaining notes are on the crystal's structure and ground state.", "r²SCAN can give a metal moments that are too large, or that the real one lacks, and can choose the wrong order."], "caution": "Some of these results are doubtful; see the notes after them.", "values": {"sites": {"La1": {"Vzz_1e21_V_per_m2": -5.78, "asymmetry": 0.05, "isotope": "139La", "quadrupole_coupling_size_MHz": 28.8, "highest_NQR_line_MHz": 6.16}, "La2": {"Vzz_1e21_V_per_m2": -3.26, "asymmetry": 0.06, "isotope": "139La", "quadrupole_coupling_size_MHz": 16.2, "highest_NQR_line_MHz": 3.47}, "Mn": {"Vzz_1e21_V_per_m2": -1.4, "asymmetry": 0.27, "isotope": "55Mn", "quadrupole_coupling_size_MHz": 11.1, "highest_NQR_line_MHz": 3.3}, "Cu1": {"Vzz_1e21_V_per_m2": 0.9, "asymmetry": 0.54, "Vzz_axis": "at right angles to c (towards a neighbouring As)", "isotope": "63Cu", "quadrupole_coupling_size_MHz": 4.81, "highest_NQR_line_MHz": 2.52}, "Cu2": {"Vzz_1e21_V_per_m2": -1.46, "asymmetry": 0.32, "Vzz_axis": "at right angles to c (towards a neighbouring Cu)", "isotope": "63Cu", "quadrupole_coupling_size_MHz": 7.74, "highest_NQR_line_MHz": 3.94}, "Cu3": {"Vzz_1e21_V_per_m2": -1.48, "asymmetry": 0.93, "isotope": "63Cu", "quadrupole_coupling_size_MHz": 7.86, "highest_NQR_line_MHz": 4.47}, "As1": {"Vzz_1e21_V_per_m2": 0.83, "asymmetry": 0.88, "isotope": "75As", "quadrupole_coupling_size_MHz": 6.21, "highest_NQR_line_MHz": 3.48}, "As2": {"Vzz_1e21_V_per_m2": -7.59, "asymmetry": 0.7, "isotope": "75As", "quadrupole_coupling_size_MHz": 57.1, "highest_NQR_line_MHz": 30.8}, "As3": {"Vzz_1e21_V_per_m2": 4.83, "asymmetry": 0.43, "isotope": "75As", "quadrupole_coupling_size_MHz": 36.3, "highest_NQR_line_MHz": 18.7}}}, "structure": {"cell": {"a": 9.901, "c": 4.03}, "sites": [["La", "1a", 0, 0, 0], ["La", "1d", "1/3", "2/3", 0.5], ["Mn", "3j", 0.4479, 0.2138, 0], ["Cu", "3j", 0.0819, 0.6974, 0], ["Cu", "3k", 0.0276, 0.2783, 0.5], ["Cu", "3k", 0.508, 0.4574, 0.5], ["As", "1f", "2/3", "1/3", 0.5], ["As", "3j", 0.0806, 0.4441, 0], ["As", "3k", 0.2483, 0.2201, 0.5]], "relaxed_in": "r²SCAN", "starting_structure": "a measured one from the Crystallography Open Database"}, "ground_state": {"method": "r²SCAN", "program": "dft", "energy_above_hull_meV_per_atom": 24, "magnetic_order": "ferrimagnetic", "kind_of_order_is_decided_in_this_method": false}, "notes_on_the_results": {"notes": ["By Löwdin's projections, Cu1's d orbitals hold 9.76 electrons, and dxy + dx²−y² − (dxz + dyz)/2 − dz² is −0.02, with z along the axis of Vzz; Cu2's d orbitals hold 9.76 electrons, and dxy + dx²−y² − (dxz + dyz)/2 − dz² is −0.01, with z along the axis of Vzz; Cu3's d orbitals hold 9.77 electrons, and dxy + dx²−y² − (dxz + dyz)/2 − dz² is 0.00, with z along the axis of Vzz. These counts move charge from anions to cations, so they compare only between sites with like neighbours, and to about 0.03 electron. A positive imbalance makes Vzz more positive, but uneven p orbitals, which aren't counted, often outweigh it.", "At La1, La2, Mn, As1, As2 and As3, a coarser mesh of k-points may change the gradient by up to a quarter, or by 0.04 × 10²¹ V/m² where it is small.", "The gradients are those of the magnetic state, whose order, uneven filling of the orbitals or slight distortion can give a site a gradient or an asymmetry that the structure's symmetry forbids. Where it makes a site's atoms differ, the largest is given. Vzz runs from +0.83 to +0.90 at Cu1, from −1.46 to −1.41 at Cu2, from −1.48 to +1.40 at Cu3, from −1.40 to −1.32 at Mn, from −7.59 to −7.11 at As2 and from +4.50 to +4.83 at As3. An NQR line leaves out the hyperfine field of that order, which would split it.", "Where the asymmetry is near 1, Vzz's sign and axis say little.", "The remaining notes are on the crystal's structure and ground state.", "The magnetic order is undecided, since the lowest states are too close to rank with confidence.", "A non-collinear magnetic order, of which none was calculated, is likely to be lower.", "In its magnetic order, a distortion shifts atoms by up to 0.03 Å, which is averaged out in the structure that is given."]}, "run_times": {"this_property": ["r²SCAN single point with electric field gradients, 2 runs (21 atoms, spin-polarised): 4.1 min (240 k-points) and 8.9 min (576 k-points) on 16 vCPUs (AMD EPYC).", "r²SCAN single point (21 atoms, 432 k-points, spin-polarised): 8.7 min on 16 vCPUs (AMD EPYC).", "Together these used 5.8 vCPU-hours."]}}